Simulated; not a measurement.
{"formula": "ZrTi", "space_group": "Pmma", "property": "Bader charges", "method": {"name": "r²SCAN, with Bader's analysis of the density", "program": "our DFT code", "known_error": "In our tests on over 100 crystals, our DFT code's and VASP's mean charges of an element differed by 0.01 e in the median, and by about 0.3 e at most, in perchlorates, where our DFT code's match a calculation with all the electrons."}, "notes": ["A Bader charge is not an oxidation state: in a salt it's usually smaller, and in an alloy it also counts how the atoms share the space.", "Our own script averages the atoms' charges, and gives any maximum of the density on a bond between two like atoms of a non-metal or metalloid to those atoms.", "Electrons between the atoms, as in an electride, count as an atom's unless the density has a maximum there."], "caution": "The crystal's structure or ground state is in some doubt; see the notes after the results.", "values": {"mean_charges_e": {"Zr": 0.09, "Ti": -0.09}, "mean_basin_volumes_Å3": {"Zr": 21.9, "Ti": 18.8}}, "structure": {"cell": {"a": 4.873, "b": 3.13, "c": 5.343}, "sites": [["Zr", "2e", 0.25, 0, 0.1825], ["Ti", "2f", 0.25, 0.5, 0.6617]], "relaxed_in": "r²SCAN", "starting_structure": "a calculated one from the Open Quantum Materials Database"}, "ground_state": {"method": "r²SCAN", "program": "our DFT code", "energy_above_hull_meV_per_atom": 51, "magnetic_order": "none"}, "notes_on_the_results": {"notes": ["The remaining notes are on the crystal's structure and ground state.", "Another structure of this formula, one from OQMD in space group Amm2, lies 6 meV per atom below the crystal."]}, "run_times": {"this_property": ["Our DFT code, r²SCAN single point with Bader charges (4 atoms, 2,520 k-points): 58 s on 4 vCPUs (Intel Xeon)."]}}